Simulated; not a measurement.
{"formula": "Ti6IrAl", "space_group": "Amm2", "property": "Bader charges", "method": {"name": "r²SCAN, with Bader's analysis of the density", "program": "our DFT code", "known_error": "In our tests on over 100 crystals, our DFT code's and VASP's mean charges of an element differed by 0.01 e in the median, and by about 0.3 e at most, in perchlorates, where our DFT code's match a calculation with all the electrons."}, "notes": ["Sites are numbered by element in the order of the structure's list, and are given only where an element's atoms differ by 0.05 e or more.", "A Bader charge is not an oxidation state: in a salt it's usually smaller, and in an alloy it also counts how the atoms share the space.", "Our own script averages the atoms' charges, and gives any maximum of the density on a bond between two like atoms of a non-metal or metalloid to those atoms.", "Electrons between the atoms, as in an electride, count as an atom's unless the density has a maximum there.", "The values leave out spin–orbit coupling."], "caution": "The crystal's structure or ground state is in some doubt; see the notes after the results.", "structure": {"cell": {"a": 4.477, "b": 6.447, "c": 9.015}, "sites": [["Ti", "2a", 0, 0, 0], ["Ti", "2b", 0.5, 0, 0.2342], ["Ti", "4d", 0, 0.2497, 0.243], ["Ti", "4e", 0.5, 0.2363, 0.4948], ["Ir", "2a", 0, 0, 0.4961], ["Al", "2b", 0.5, 0, 0.7544]], "relaxed_in": "r²SCAN", "starting_structure": "a calculated one from the Alexandria database"}, "values": {"mean_charges_e": {"Ti": 0.67, "Ir": -2.95, "Al": -1.09}, "charges_of_unlike_sites_e": {"Ti1": 0.48, "Ti2": 0.24, "Ti3": 0.76, "Ti4": 0.9}, "mean_basin_volumes_Å3": {"Ti": 13.4, "Ir": 29.2, "Al": 20.6}}, "ground_state": {"method": "r²SCAN", "program": "our DFT code", "energy_above_hull_meV_per_atom": 61, "magnetic_order": "antiferromagnetic"}, "notes_on_the_results": {"notes": ["The remaining notes are on the crystal's structure and ground state.", "Only some starts reach its moments, and DFT often gives such a metal moments that the real one lacks, so this one's may not be real."]}, "run_times": {"this_property": ["Our DFT code, r²SCAN single point with Bader charges (16 atoms, 320 k-points, spin-polarised): 95 s on 16 vCPUs (Intel Xeon)."]}}